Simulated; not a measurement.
{"formula": "AcInSe3", "space_group": "C2/m", "property": "Bader charges", "method": {"name": "r²SCAN+rVV10, with Bader's analysis of the density", "program": "our DFT code", "known_error": "In our tests on over 100 crystals, our DFT code's and VASP's mean charges of an element differed by 0.01 e in the median, and by about 0.3 e at most, in perchlorates, where our DFT code's match a calculation with all the electrons."}, "notes": ["Sites are numbered by element in the order of the structure's list, and are given only where an element's atoms differ by 0.05 e or more.", "A Bader charge is not an oxidation state: in a salt it's usually smaller, and in an alloy it also counts how the atoms share the space.", "Our own script averages the atoms' charges, and gives any maximum of the density on a bond between two like atoms of a non-metal or metalloid to those atoms.", "The values leave out spin–orbit coupling.", "The remaining notes are on the crystal's structure and ground state.", "The gap in r²SCAN+rVV10 is typically 20 to 30% too narrow, by our tests.", "With spin–orbit coupling a gap in r²SCAN+rVV10 is usually too narrow, so it needn't be nearer the real one than the gap without."], "structure": {"cell": {"a": 13.61, "b": 9.636, "c": 4.55, "beta": 89.76}, "sites": [["In", "4g", 0, 0.1945, 0], ["Ac", "4i", 0.266, 0, 0.2315], ["Se", "4i", 0.1039, 0, 0.7345], ["Se", "8j", 0.1448, 0.3036, 0.2691]], "relaxed_in": "r²SCAN+rVV10", "starting_structure": "a calculated one from the Alexandria database"}, "values": {"mean_charges_e": {"In": 1.16, "Ac": 2.04, "Se": -1.07}, "charges_of_unlike_sites_e": {"Se1": -0.99, "Se2": -1.1}, "mean_basin_volumes_Å3": {"In": 20.3, "Ac": 25.9, "Se": 34.1}}, "ground_state": {"method": "r²SCAN+rVV10", "program": "our DFT code", "energy_above_hull_meV_per_atom": 49, "magnetic_order": "none"}, "run_times": {"this_property": ["Our DFT code, r²SCAN+rVV10 single point with Bader charges (10 atoms, 120 k-points): 1.7 min on 4 vCPUs (Intel Xeon)."]}}